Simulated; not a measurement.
{"material": "BaSn₀.₇₅Ge₀.₂₅O₃/Sr₀.₅Ca₀.₅HfO₃ on KTaO₃(001)", "family": "junctions of perovskite oxides", "design": {"substrate": "KTaO3", "face": "001", "first": "BaSn0.75Ge0.25O3", "second": "Sr0.5Ca0.5HfO3"}, "junction": "BaSn₀.₇₅Ge₀.₂₅O₃/Sr₀.₅Ca₀.₅HfO₃ on KTaO₃(001)", "structure": "perovskite", "substrate": "KTaO₃", "face": "(001)", "method": {"program": "dft", "version": "0.2.0 for most permittivities and relaxations of superlattices", "settings": "PAW at 520 eV. Each layer is relaxed in r²SCAN as a strained bulk crystal. Its band edges are those of a dielectric-dependent hybrid, which is PBE0 with its share of exact exchange set once to the inverse of the layer's electronic permittivity in r²SCAN. r²SCAN adds the shifts from a finer k-mesh and from spin–orbit coupling. The potentials at the atoms of an r²SCAN superlattice line up the two layers, whose middles are held while the interfaces relax, and the barriers are the mean of its two interfaces'."}, "check_against_measurements": {"summary": "The barrier for holes was compared with five measured junctions (Schafranek et al., 2011; Treske et al., 2015; Baniecki et al., 2017; Kim et al., 2019; Hoffmann et al., 2026), which are too few for a verdict. Two of the five are photoemission values that their authors think 0.3 and 0.4 eV too small, and two more junctions were left out since laboratories disagree. Its mean error was 0.58 eV in a value, more than the measured values' mean size of 0.34 eV, and 0.43 eV in a change between two junctions, which beats predicting no change (0.73 eV) only through one of the five. Two barriers calculated as 1.1 eV were measured as 0.16 and 0.30 eV, and one calculated as −0.54 eV as 0.15 eV. HSE06, which hadn't been chosen beforehand, did better on the same five, with 0.37 eV in a value and 0.16 eV in a change. The barrier for electrons did worse than predicting no change, with a mean error of 1.2 eV on six junctions, whose values were derived from valence offsets and gaps, or from tunnelling fits that their authors call underestimates (Kim et al., 2017 and 2019; Cho et al., 2021). Alloys and the gaps are unchecked.", "properties": {"barrier for holes": {"bar": "missed, with too few cases, an error in a change of 0.43 eV, against a bar of 0.35 and 0.73 for predicting no change, and an error in a value of 0.58 eV, against a bar of 0.17", "least_change_taken_as_resolved": "0.75 eV"}}, "failed": {"barrier for electrons": "an error in a change of 0.83 eV, against a bar of 0.13 and 0.27 for predicting no change"}}, "warnings": "An alloy is one small ordered cell, the interfaces are undoped, and the atoms don't vibrate. Whether a layer could be grown, or would relax its strain, separate or take another structure, is untested. Each bulk layer keeps a centre of inversion, so a ferroelectric is calculated unpolarised. The superlattice's free planes can polarise. In five junctions with a titanate, barring their moves in the plane changed the r²SCAN line-up by up to 0.05 eV. Relaxed in the DFT code's r²SCAN, eleven alloys' lattice constants lay from 0.1% below to 0.8% above the interpolated ones, so an alloy's strains can be out by that much. Two B cations in equal amounts are in rock-salt order, whose gap may be far from a random alloy's. The layers share an AO plane at one interface and a BO₂ plane at the other, and the barriers are the mean of the two. Those planes leave no charge even where the cations' valences differ, so any electron gas is left out.", "definitions": "The barrier for electrons is the second layer's conduction edge less the first's, and that for holes is the first's valence edge less the second's. Of the four methods, the last is the result, and the only one that the check against measurements speaks of. The substrate only sets the lattice in the plane. Strain is positive under tension, against a lattice that in an alloy is interpolated linearly between calculated ones.", "barriers_from_the_first_layer_into_the_second_eV": {"r²SCAN": {"electrons": 3.188, "holes": 0.032}, "HSE06": {"electrons": 3.401, "holes": -0.068}, "dielectric-dependent hybrid": {"electrons": 3.499, "holes": 0.037}, "that hybrid with spin–orbit coupling": {"electrons": 3.464, "holes": 0.005}}, "calculated_alignment": "between straddling and staggered, as one barrier is under 0.1 eV", "layers": [{"material": "BaSn₀.₇₅Ge₀.₂₅O₃", "is_an_ordered_model_of_an_alloy": true, "strains_along_the_cell_vectors_in_the_plane_percent": [-2.15, -2.15], "principal_strains_in_the_plane_percent": [-2.15, -2.15], "strain_along_the_growth_percent": 1.61, "mean_bonds_A": {"Sn–O": 2.051, "Ge–O": 1.935}, "mean_B_O_B_angles_degrees": {"in the plane": 176.0, "across the plane": 180.0}, "electronic_permittivity_r2scan": 4.41, "share_of_exact_exchange": 0.227, "orbitals_of_the_edges_r2scan": {"valence": {"O 2p": 1.0}, "conduction": {"O 2s": 0.252, "O 2p": 0.043, "Sn 5s": 0.52, "Ge 4s": 0.149, "Ba 5s": 0.006, "Ba 6s": 0.03}}, "gap_eV": {"r²SCAN": 1.501, "HSE06": 2.477, "dielectric-dependent hybrid": 2.965, "that hybrid with spin–orbit coupling": 2.971}, "structure_before_relaxing_A": {"symbols": ["O", "O", "O", "O", "O", "O", "O", "O", "O", "O", "O", "O", "Sn", "Sn", "Sn", "Ge", "Ba", "Ba", "Ba", "Ba"], "cell": [[5.643, 0.0, 0.0], [0.0, 5.643, 0.0], [0.0, 0.0, 8.263065]], "positions": [[1.269675, 1.551825, -0.206571], [4.091175, 1.269675, 0.206571], [1.551825, 4.373325, -0.206571], [4.373325, 4.091175, 0.206571], [0.282158, 0.0, 2.065766], [2.539342, 2.8215, 2.065766], [1.269675, 1.551825, 4.338103], [4.091175, 1.269675, 3.924962], [1.551825, 4.373325, 4.338103], [4.373325, 4.091175, 3.924962], [-0.282158, 0.0, 6.197299], [3.103658, 2.8215, 6.197299], [0.0, 0.0, 0.0], [2.8215, 2.8215, 0.0], [0.0, 0.0, 4.131532], [2.8215, 2.8215, 4.131532], [2.8215, 0.0, 2.065766], [0.0, 2.8215, 2.065766], [2.8215, 0.0, 6.197299], [0.0, 2.8215, 6.197299]]}, "structure_after_relaxing_A": {"symbols": ["O", "O", "O", "O", "O", "O", "O", "O", "O", "O", "O", "O", "Sn", "Sn", "Sn", "Ge", "Ba", "Ba", "Ba", "Ba"], "cell": [[5.643, 0.0, 0.0], [0.0, 5.643, 0.0], [-1.5e-05, -2.6e-05, 8.287108]], "positions": [[1.326913, 1.498674, 8.287046], [4.144301, 1.326928, 4.2e-05], [1.498684, 4.316046, 8.287065], [4.316072, 4.1443, 6.2e-05], [5.3e-05, -1.1e-05, 2.095453], [2.821455, 2.821499, 2.174035], [1.478934, 1.452209, 4.143578], [4.190762, 1.478932, 4.143535], [1.452223, 4.164042, 4.143573], [4.164051, 4.190765, 4.14353], [5.642931, -1.5e-05, 6.191655], [2.82153, 2.821475, 6.113073], [0.0, 0.0, 0.0], [2.8215, 2.8215, 0.0], [-8e-06, -1.3e-05, 4.143554], [2.821492, 2.821487, 4.143554], [2.821501, -7e-06, 2.124601], [-6e-06, 2.821475, 2.124585], [2.821483, -1.9e-05, 6.162507], [-1e-05, 2.821499, 6.162523]]}}, {"material": "Sr₀.₅Ca₀.₅HfO₃", "is_an_ordered_model_of_an_alloy": true, "strains_along_the_cell_vectors_in_the_plane_percent": [-1.17, -1.17], "principal_strains_in_the_plane_percent": [-1.17, -1.17], "strain_along_the_growth_percent": 1.04, "mean_bonds_A": {"Hf–O": 2.075}, "mean_B_O_B_angles_degrees": {"in the plane": 150.3, "across the plane": 153.8}, "electronic_permittivity_r2scan": 4.09, "share_of_exact_exchange": 0.244, "orbitals_of_the_edges_r2scan": {"valence": {"O 2p": 0.98, "Hf 5p": 0.008, "Hf 4f": 0.009}, "conduction": {"O 2p": 0.033, "Hf 5d": 0.966}}, "gap_eV": {"r²SCAN": 4.72, "HSE06": 5.81, "dielectric-dependent hybrid": 6.502, "that hybrid with spin–orbit coupling": 6.439}, "structure_before_relaxing_A": {"symbols": ["O", "O", "O", "O", "O", "O", "O", "O", "O", "O", "O", "O", "Hf", "Hf", "Hf", "Hf", "Sr", "Ca", "Sr", "Ca"], "cell": [[5.643, 0.0, 0.0], [0.0, 5.643, 0.0], [0.0, 0.0, 8.133397]], "positions": [[1.269675, 1.551825, -0.203314], [4.091175, 1.269675, 0.203314], [1.551825, 4.373325, -0.203314], [4.373325, 4.091175, 0.203314], [0.282179, 0.0, 2.033349], [2.539321, 2.8215, 2.033349], [1.269675, 1.551825, 4.270012], [4.091175, 1.269675, 3.863385], [1.551825, 4.373325, 4.270012], [4.373325, 4.091175, 3.863385], [-0.282179, 0.0, 6.100047], [3.103679, 2.8215, 6.100047], [0.0, 0.0, 0.0], [2.8215, 2.8215, 0.0], [0.0, 0.0, 4.066698], [2.8215, 2.8215, 4.066698], [2.8215, 0.0, 2.033349], [0.0, 2.8215, 2.033349], [2.8215, 0.0, 6.100047], [0.0, 2.8215, 6.100047]]}, "structure_after_relaxing_A": {"symbols": ["O", "O", "O", "O", "O", "O", "O", "O", "O", "O", "O", "O", "Hf", "Hf", "Hf", "Hf", "Sr", "Ca", "Sr", "Ca"], "cell": [[5.643, 0.0, 0.0], [0.0, 5.643, 0.0], [0.0, 0.0, 8.15989]], "positions": [[1.118323, 1.703316, 7.735826], [3.945622, 1.12558, 0.234473], [1.697378, 4.51742, 7.925416], [4.524677, 3.939684, 0.424064], [0.379281, 0.263731, 2.039972], [2.33255, 2.82648, 2.039972], [1.118323, 1.703316, 4.504009], [3.945622, 1.12558, 3.845471], [1.697378, 4.51742, 4.314418], [4.524677, 3.939684, 3.655881], [5.263719, -0.263731, 6.119917], [3.31045, 2.81652, 6.119917], [-0.0, -0.0, 0.0], [2.8215, 2.8215, 0.0], [-0.0, -0.0, 4.079945], [2.8215, 2.8215, 4.079945], [2.856883, -0.183201, 2.039972], [-0.007691, 2.631158, 2.039972], [2.786117, 0.183201, 6.119917], [0.007691, 3.011842, 6.119917]]}}], "superlattice": {"thicknesses_A": {"BaSn₀.₇₅Ge₀.₂₅O₃": 22.8, "Sr₀.₅Ca₀.₅HfO₃": 26.5}, "atoms_held": [1, 3, 6, 8, 11, 14, 17, 20, 23, 26, 29, 31, 34, 36, 39, 42, 45, 48, 51, 53, 56, 59, 63, 66, 70, 73, 76, 79, 82, 85, 89, 92, 95, 98, 102, 105, 108, 111, 115, 118], "structure_before_relaxing_A": {"symbols": ["O", "O", "O", "O", "O", "O", "O", "O", "O", "O", "O", "O", "O", "O", "O", "O", "O", "O", "O", "O", "O", "O", "O", "O", "O", "O", "O", "O", "O", "O", "O", "O", "O", "Sn", "Sn", "Sn", "Sn", "Sn", "Sn", "Sn", "Sn", "Ge", "Ge", "Ge", "Ba", "Ba", "Ba", "Ba", "Ba", "Ba", "Ba", "Ba", "Ba", "Ba", "Ba", "O", "O", "O", "O", "O", "O", "O", "O", "O", "O", "O", "O", "O", "O", "O", "O", "O", "O", "O", "O", "O", "O", "O", "O", "O", "O", "O", "O", "O", "O", "O", "O", "O", "O", "O", "O", "O", "O", "O", "Hf", "Hf", "Hf", "Hf", "Hf", "Hf", "Hf", "Hf", "Hf", "Hf", "Hf", "Hf", "Hf", "Sr", "Sr", "Sr", "Ca", "Ca", "Ca", "Sr", "Sr", "Sr", "Sr", "Ca", "Ca", "Ca"], "cell": [[5.643, 0.0, 0.0], [0.0, 5.643, 0.0], [-4.1e-05, -7.1e-05, 49.30919]], "positions": [[1.326887, 1.498628, 49.309128], [1.326913, 1.498674, 8.287046], [1.326898, 1.498648, 16.574154], [4.144286, 1.326902, 8.28715], [4.144271, 1.326876, 16.574258], [1.498658, 4.316, 49.309147], [1.498684, 4.316046, 8.287065], [1.498669, 4.31602, 16.574173], [4.316057, 4.144274, 8.28717], [4.316042, 4.144248, 16.574278], [5.3e-05, 5.642989, 2.095453], [3.8e-05, 5.642963, 10.382561], [2.3e-05, 5.642937, 18.669669], [2.821455, 2.821499, 2.174035], [2.82144, 2.821473, 10.461143], [2.821425, 2.821447, 18.748251], [1.478934, 1.452209, 4.143578], [1.478919, 1.452183, 12.430686], [1.478904, 1.452157, 20.717794], [4.190762, 1.478932, 4.143535], [4.190747, 1.478906, 12.430643], [4.190732, 1.47888, 20.717751], [1.452223, 4.164042, 4.143573], [1.452208, 4.164016, 12.430681], [1.452193, 4.16399, 20.717789], [4.164051, 4.190765, 4.14353], [4.164036, 4.190739, 12.430638], [4.164021, 4.190713, 20.717746], [5.642931, 5.642985, 6.191655], [5.642916, 5.642959, 14.478763], [2.82153, 2.821475, 6.113073], [2.821515, 2.821449, 14.400181], [2.8215, 2.821423, 22.687289], [0.0, -0.0, 0.0], [5.642985, 5.642974, 8.287108], [5.64297, 5.642948, 16.574216], [2.821485, 2.821474, 8.287108], [2.82147, 2.821448, 16.574216], [5.642992, 5.642987, 4.143554], [5.642977, 5.642961, 12.430662], [5.642962, 5.642935, 20.71777], [2.821492, 2.821487, 4.143554], [2.821477, 2.821461, 12.430662], [2.821462, 2.821435, 20.71777], [2.821501, 5.642993, 2.124601], [2.821486, 5.642967, 10.411709], [2.821471, 5.642941, 18.698817], [5.642994, 2.821475, 2.124585], [5.642979, 2.821449, 10.411693], [5.642964, 2.821423, 18.698801], [2.821483, 5.642981, 6.162507], [2.821468, 5.642955, 14.449615], [5.64299, 2.821499, 6.162523], [5.642975, 2.821473, 14.449631], [5.64296, 2.821447, 22.736739], [1.118282, 1.703244, 24.405456], [1.118282, 1.703244, 32.565346], [1.118282, 1.703244, 40.725236], [3.945581, 1.125508, 25.063993], [3.945581, 1.125508, 33.223883], [3.945581, 1.125508, 41.383773], [3.945622, 1.12558, 0.234473], [1.697337, 4.517349, 24.595046], [1.697337, 4.517349, 32.754936], [1.697337, 4.517349, 40.914826], [4.524636, 3.939613, 25.253584], [4.524636, 3.939613, 33.413474], [4.524636, 3.939613, 41.573364], [4.524677, 3.939684, 0.424064], [0.37924, 0.263659, 26.869492], [0.37924, 0.263659, 35.029382], [0.37924, 0.263659, 43.189272], [2.332509, 2.826409, 26.869492], [2.332509, 2.826409, 35.029382], [2.332509, 2.826409, 43.189272], [1.118282, 1.703244, 29.333529], [1.118282, 1.703244, 37.493419], [1.118282, 1.703244, 45.653309], [3.945581, 1.125508, 28.674991], [3.945581, 1.125508, 36.834881], [3.945581, 1.125508, 44.994771], [1.697337, 4.517349, 29.143938], [1.697337, 4.517349, 37.303828], [1.697337, 4.517349, 45.463718], [4.524636, 3.939613, 28.485401], [4.524636, 3.939613, 36.645291], [4.524636, 3.939613, 44.805181], [5.263678, 5.379198, 22.789547], [5.263678, 5.379197, 30.949437], [5.263678, 5.379198, 39.109327], [5.263678, 5.379198, 47.269217], [3.310409, 2.816449, 30.949437], [3.310409, 2.816449, 39.109327], [3.310409, 2.816449, 47.269217], [5.642959, 5.642928, 24.82952], [5.642959, 5.642928, 32.98941], [5.642959, 5.642928, 41.1493], [2.821459, 2.821428, 24.82952], [2.821459, 2.821428, 32.98941], [2.821459, 2.821428, 41.1493], [2.8215, 2.8215, 0.0], [5.642959, 5.642928, 28.909465], [5.642959, 5.642928, 37.069355], [5.642959, 5.642928, 45.229245], [2.821459, 2.821428, 28.909465], [2.821459, 2.821428, 37.069355], [2.821459, 2.821428, 45.229245], [2.856842, 5.459728, 26.869492], [2.856842, 5.459728, 35.029382], [2.856842, 5.459728, 43.189272], [5.635268, 2.631087, 26.869492], [5.635268, 2.631087, 35.029382], [5.635268, 2.631087, 43.189272], [2.786076, 0.183129, 22.789547], [2.786076, 0.183129, 30.949437], [2.786076, 0.183129, 39.109327], [2.786076, 0.183129, 47.269217], [0.00765, 3.011771, 30.949437], [0.00765, 3.011771, 39.109327], [0.00765, 3.011771, 47.269217]]}, "structure_after_relaxing_A": {"symbols": ["O", "O", "O", "O", "O", "O", "O", "O", "O", "O", "O", "O", "O", "O", "O", "O", "O", "O", "O", "O", "O", "O", "O", "O", "O", "O", "O", "O", "O", "O", "O", "O", "O", "Sn", "Sn", "Sn", "Sn", "Sn", "Sn", "Sn", "Sn", "Ge", "Ge", "Ge", "Ba", "Ba", "Ba", "Ba", "Ba", "Ba", "Ba", "Ba", "Ba", "Ba", "Ba", "O", "O", "O", "O", "O", "O", "O", "O", "O", "O", "O", "O", "O", "O", "O", "O", "O", "O", "O", "O", "O", "O", "O", "O", "O", "O", "O", "O", "O", "O", "O", "O", "O", "O", "O", "O", "O", "O", "O", "Hf", "Hf", "Hf", "Hf", "Hf", "Hf", "Hf", "Hf", "Hf", "Hf", "Hf", "Hf", "Hf", "Sr", "Sr", "Sr", "Ca", "Ca", "Ca", "Sr", "Sr", "Sr", "Sr", "Ca", "Ca", "Ca"], "cell": [[5.643, 0.0, 0.0], [0.0, 5.643, 0.0], [-4.1e-05, -7.1e-05, 49.30919]], "positions": [[1.153331, 1.650907, 49.012456], [1.326913, 1.498674, 8.287046], [1.315262, 1.507608, 16.566423], [4.144286, 1.326902, 8.28715], [4.136344, 1.324563, 16.582377], [1.609183, 4.462436, 49.190396], [1.498684, 4.316046, 8.287065], [1.500175, 4.322894, 16.564486], [4.316057, 4.144274, 8.28717], [4.318063, 4.139356, 16.586064], [0.085138, 5.678461, 2.096495], [3.8e-05, 5.642963, 10.382561], [0.015978, 5.646225, 18.666433], [2.758535, 2.793804, 2.185577], [2.82144, 2.821473, 10.461143], [2.78328, 2.820376, 18.747566], [1.493448, 1.434099, 4.192217], [1.478919, 1.452183, 12.430686], [1.494974, 1.427929, 20.776042], [4.198768, 1.474673, 4.138042], [4.190747, 1.478906, 12.430643], [4.183768, 1.483647, 20.685391], [1.447591, 4.147632, 4.170545], [1.452208, 4.164016, 12.430681], [1.453417, 4.176891, 20.759419], [4.167061, 4.184317, 4.118215], [4.164036, 4.190739, 12.430638], [4.126888, 4.221906, 20.685328], [5.633535, 5.634537, 6.194558], [5.642916, 5.642959, 14.478763], [2.840385, 2.823258, 6.118272], [2.821515, 2.821449, 14.400181], [2.888522, 2.817366, 22.652094], [-0.022157, 0.011679, -0.034851], [5.642985, 5.642974, 8.287108], [5.640478, 5.644533, 16.57248], [2.821485, 2.821474, 8.287108], [2.81563, 2.822876, 16.573955], [5.654606, 5.638019, 4.146268], [5.642977, 5.642961, 12.430662], [5.629156, 5.645117, 20.713443], [2.814321, 2.807774, 4.152084], [2.821477, 2.821461, 12.430662], [2.825464, 2.83017, 20.719006], [2.838655, 5.616211, 2.16551], [2.821486, 5.642967, 10.411709], [2.813718, 5.646992, 18.696291], [5.643395, 2.805256, 2.158071], [5.642979, 2.821449, 10.411693], [5.63636, 2.824322, 18.696588], [2.826342, 5.63706, 6.170696], [2.821468, 5.642955, 14.449615], [5.643177, 2.8173, 6.169583], [5.642975, 2.821473, 14.449631], [5.640014, 2.834482, 22.682273], [1.104767, 1.715259, 24.730518], [1.118282, 1.703244, 32.565346], [1.116854, 1.705856, 40.71721], [3.943705, 1.109939, 24.868862], [3.945581, 1.125508, 33.223883], [3.938123, 1.127137, 41.368932], [3.991939, 1.174908, 0.077638], [1.750916, 4.558663, 24.620395], [1.697337, 4.517349, 32.754936], [1.69256, 4.521344, 40.922069], [4.535417, 3.924423, 25.170773], [4.524636, 3.939613, 33.413474], [4.519226, 3.946328, 41.579582], [4.46517, 4.010943, 0.151646], [0.309383, 0.213435, 26.874908], [0.37924, 0.263659, 35.029382], [0.356935, 0.287841, 43.184602], [2.430075, 2.838636, 26.857147], [2.332509, 2.826409, 35.029382], [2.331304, 2.808713, 43.183373], [1.12398, 1.705626, 29.292936], [1.118282, 1.703244, 37.493419], [1.066919, 1.749988, 45.64369], [3.930552, 1.092567, 28.700215], [3.945581, 1.125508, 36.834881], [3.918734, 1.127161, 45.03955], [1.716649, 4.517659, 29.12037], [1.697337, 4.517349, 37.303828], [1.721936, 4.567089, 45.389516], [4.56961, 3.904137, 28.510851], [4.524636, 3.939613, 36.645291], [4.515858, 3.942929, 44.835522], [5.504755, 5.618028, 22.738132], [5.272834, 5.375111, 30.952226], [5.263678, 5.379198, 39.109327], [5.342669, 5.396629, 47.249033], [3.312679, 2.816965, 30.950059], [3.310409, 2.816449, 39.109327], [3.1909, 2.862201, 47.272839], [5.673443, 5.6217, 24.845311], [5.642959, 5.642928, 32.98941], [5.6378, 5.651525, 41.14474], [2.80693, 2.804783, 24.804291], [2.821459, 2.821428, 32.98941], [2.819381, 2.825057, 41.145397], [2.836856, 2.841024, 0.00379], [5.644059, 5.635462, 28.920188], [5.642959, 5.642928, 37.069355], [5.641118, 5.652938, 45.217267], [2.853913, 2.825388, 28.907286], [2.821459, 2.821428, 37.069355], [2.785476, 2.824583, 45.221443], [2.867636, 5.491295, 26.826433], [2.856842, 5.459728, 35.029382], [2.852458, 5.473007, 43.188701], [5.713768, 2.636164, 26.846931], [5.635268, 2.631087, 35.029382], [5.629717, 2.650755, 43.204171], [2.826012, 0.035994, 22.618725], [2.787733, 0.182279, 30.944799], [2.786076, 0.183129, 39.109327], [2.782204, 0.129711, 47.283919], [0.014927, 3.006371, 30.931293], [0.00765, 3.011771, 39.109327], [-0.071299, 2.98853, 47.320714]]}}, "run_times": ["r²SCAN relaxation of a strained layer in the DFT code, 4 runs (20 atoms): 38 to 74 s each on 16 vCPUs (Intel Xeon).", "r²SCAN bands and permittivity of a strained layer in the DFT code (20 atoms): 619 s on 16 vCPUs (Intel Xeon).", "r²SCAN, HSE06, dielectric-dependent hybrid and spin–orbit levels of a strained layer in the DFT code, 2 runs (20 atoms): 248 to 308 s each on 16 vCPUs (Intel Xeon).", "r²SCAN bands and permittivity of a strained layer in the DFT code (20 atoms): 216 s on 16 vCPUs (Intel Xeon).", "r²SCAN relaxation of the superlattice (120 atoms): 1,032 s on 16 vCPUs (Intel Xeon)."]}